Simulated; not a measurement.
{"formula": "Ca4Mn4O11", "space_group": "P2_1", "property": "magnetic ground state among collinear orders", "method": {"name": "r²SCAN+U (U = 1.7 eV on Mn)", "program": "dft", "known_error": "On oxides and halides with a U in our tests, it told rightly whether a magnet has a net moment or is an antiferromagnet in 158 of 184, missed measured ordered moments by 0.3 μB on average, and gave an order to 10 of 11 that really have none. Its competing phases and elements may have used any of our builds. Put on one zero, their energies agreed within 0.13 meV per atom in nine of ten, but about one magnetic run in fifty ended in another state."}, "notes": ["The moments are spins alone, and a site's is that within a sphere whose radius is about 0.4 of its atom's shortest bond.", "A label such as Mn1 counts that element's sites, in the structure's order.", "In our tests on oxides, the gap in r²SCAN with a U missed measured ones by 0.5 eV on average, and was about as often too wide as too narrow."], "caution": "Some of these results are doubtful; see the notes after them.", "structure": {"cell": {"a": 7.435, "b": 5.37, "c": 10.609, "beta": 90.21}, "sites": [["Ca", "2a", 0.0009, 0, 0.382], ["Ca", "2a", 0.0131, 0.4794, 0.115], ["Ca", "2a", 0.4886, 0.391, 0.1223], ["Ca", "2a", 0.4903, 0.9349, 0.3827], ["Mn", "2a", 0.2464, 0.9421, 0.1272], ["Mn", "2a", 0.2467, 0.4564, 0.3695], ["Mn", "2a", 0.2493, 0.4577, 0.8751], ["Mn", "2a", 0.2494, 0.9471, 0.6211], ["O", "2a", 0.0039, 0.938, 0.6654], ["O", "2a", 0.0048, 0.4226, 0.8338], ["O", "2a", 0.2112, 0.7449, 0.9867], ["O", "2a", 0.2144, 0.7333, 0.4702], ["O", "2a", 0.2179, 0.2235, 0.0136], ["O", "2a", 0.2187, 0.2476, 0.5235], ["O", "2a", 0.2832, 0.1606, 0.2687], ["O", "2a", 0.2832, 0.6497, 0.2244], ["O", "2a", 0.293, 0.6714, 0.7342], ["O", "2a", 0.4996, 0.9857, 0.6017], ["O", "2a", 0.5004, 0.4376, 0.9029]], "relaxed_in": "r²SCAN+U (U = 1.7 eV on Mn)", "starting_structure": "a calculated one from the Materials Project"}, "values": {"magnetic_order": "antiferromagnetic", "kind_of_order_is_decided_in_this_method": true, "net_moment_μB_per_formula_unit": 0.0, "site_moments_μB": {"Mn1": [2.59, -2.59], "Mn2": [2.59, -2.59], "Mn3": [3.1, -3.1], "Mn4": [3.11, -3.11], "O3": [0.06, -0.06], "O4": [0.07, -0.07]}, "list_of_orders": [{"order": "spins opposed in none of the Mn1–Mn2 pairs at 3.67 Å, none of the Mn1–Mn3 pairs at 3.68 Å, all of the Mn2–Mn4 pairs at 3.69 Å, none of the Mn1–Mn3 pairs at 3.72 Å, none of the Mn2–Mn4 pairs at 3.74 Å, all at 3.77 Å and none of the Mn1–Mn3 pairs at 3.77 Å", "energy_meV_per_magnetic_atom": -10.3}, {"order": "the ground state's order (spins opposed in all of the Mn1–Mn2 pairs at 3.67 Å, all of the Mn1–Mn3 pairs at 3.68 Å, all of the Mn2–Mn4 pairs at 3.69 Å, none of the Mn1–Mn3 pairs at 3.72 Å, none of the Mn2–Mn4 pairs at 3.74 Å, all at 3.77 Å and all of the Mn1–Mn3 pairs at 3.77 Å)", "energy_meV_per_magnetic_atom": -9.3}, {"order": "spins opposed in all of the Mn1–Mn2 pairs at 3.67 Å, none of the Mn1–Mn3 pairs at 3.68 Å, none of the Mn2–Mn4 pairs at 3.69 Å, none of the Mn1–Mn3 pairs at 3.72 Å, none of the Mn2–Mn4 pairs at 3.74 Å, all at 3.77 Å and all of the Mn1–Mn3 pairs at 3.77 Å", "energy_meV_per_magnetic_atom": -8.7}, {"order": "parallel spins", "energy_meV_per_magnetic_atom": 0}, {"order": "spins opposed in all of the Mn1–Mn2 pairs at 3.67 Å, all of the Mn1–Mn3 pairs at 3.68 Å, all of the Mn2–Mn4 pairs at 3.69 Å, all of the Mn1–Mn3 pairs at 3.72 Å, all of the Mn2–Mn4 pairs at 3.74 Å, all at 3.77 Å and all of the Mn1–Mn3 pairs at 3.77 Å", "energy_meV_per_magnetic_atom": 17.4}]}, "ground_state": {"method": "r²SCAN+U", "program": "dft", "energy_above_hull_meV_per_atom": 52}, "notes_on_the_results": {"notes": ["By their coarse meshes of k-points, the list's energies can be several meV off.", "Spins are opposed in all of the Mn1–Mn2 pairs at 3.66 Å and in all of the Mn1–Mn3 pairs at 3.69 Å. The spins form (1 0 −1) layers 1.5 Å apart, two up and two down. The pairs that O bridges at over 140° are Mn–O–Mn at 3.66 Å (152°) and 3.69 Å (153 to 154°), all opposed; Mn–O–Mn at 3.73 to 3.85 Å (154 to 163°), all parallel; and Mn–O–Mn at 3.76 Å (156 to 161°), 4/5 opposed.", "This is the lowest state found from 57 collinear starts. The list's distances and energies, per Mn, are from rougher runs with fewer k-points, on the structure relaxed from parallel spins. With the two compared states relaxed and with the full k-points, this state lies 15.2 meV per Mn below parallel spins. The order that is lowest in the list has no final run to set against this one, so the pattern of the opposed spins is in doubt. In rougher runs, whose k-points may differ, another magnetic order lies only 1.0 meV per Mn below the one that is given, and has a gap in r²SCAN+U that is about 0.7 eV narrower. The list leaves out further states, from −7.6 up.", "The electrons with a U may settle in several states, and this is the lowest that a search found in this cell."]}}